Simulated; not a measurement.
{"formula": "CH3EuO7S", "space_group": "P4_1", "property": "electric field gradients and quadrupole couplings", "method": {"name": "r²SCAN+rVV10", "program": "dft", "known_error": "In our tests on 74 crystals, none a known magnet or with a U, 83 quadrupole couplings lay typically 10% from the measured ones, but small ones can be far off, and in four salts with nearly degenerate d orbitals Fe's Mössbauer splittings were mostly 1.6 to 3 times too large."}, "notes": ["The gradients are for atoms at rest. Vzz is the tensor's principal value of largest size. A coupling is the size of eQVzz/h, for the isotope's tabulated quadrupole moment Q (Stone, IAEA, INDC(NDS)-0833, 2021). A site's number counts its element's sites in the structure's order.", "Spin–orbit coupling is left out, which can move the gradients at and beside Eu. In our tests it moved some heavy elements' by next to nothing, and Bi's in Bi₂Se₃ by over half.", "The gradients are those of the magnetic state, whose order, uneven filling of the orbitals or slight distortion can give a site a gradient or an asymmetry that the structure's symmetry forbids. Where it makes a site's atoms differ, the largest is given. An NQR line leaves out the hyperfine field of that order, which would split it.", "Our tests had no ²H. Where water or a CH₃, NH₃ or NH₄ group turns, a measured coupling is an average, and can be far smaller.", "The remaining notes are on the crystal's structure and ground state.", "r²SCAN puts Eu's filled 4f levels too high, which narrows the gap of a compound of divalent Eu or closes it, and its volume can be 5% too small. It also binds trivalent Eu too weakly, by about 0.6 eV for each Eu atom beyond its usual error, in our test against measurement.", "Beside the open 4f shell of trivalent Ce, Eu or Yb, the gap in r²SCAN+rVV10 usually opens at the 4f levels, and was 4 to 8 times too narrow in our tests on five oxides.", "r²SCAN+rVV10 can choose the wrong magnetic order, or give one to a crystal that really has none."], "caution": "The crystal's structure or ground state is in some doubt; see the notes after the results.", "values": {"sites": {"Eu": {"Vzz_1e21_V_per_m2": null}, "H1": {"Vzz_1e21_V_per_m2": 2.57, "asymmetry": 0.04, "isotope": "2H", "quadrupole_coupling_size_MHz": 0.178, "highest_NQR_line_MHz": 0.135}, "H2": {"Vzz_1e21_V_per_m2": 3.84, "asymmetry": 0.11, "isotope": "2H", "quadrupole_coupling_size_MHz": 0.265, "highest_NQR_line_MHz": 0.206}, "H3": {"Vzz_1e21_V_per_m2": 3.55, "asymmetry": 0.12, "isotope": "2H", "quadrupole_coupling_size_MHz": 0.245, "highest_NQR_line_MHz": 0.191}, "C": {"Vzz_1e21_V_per_m2": 4.43, "asymmetry": 0.56}, "S": {"Vzz_1e21_V_per_m2": 1.01, "asymmetry": 0.32, "isotope": "33S", "quadrupole_coupling_size_MHz": 1.69, "highest_NQR_line_MHz": 0.858}, "O1": {"Vzz_1e21_V_per_m2": -9.96, "asymmetry": 0.76, "Vzz_axis": "at 89° to its shortest bond (to C)", "isotope": "17O", "quadrupole_coupling_size_MHz": 6.16, "highest_NQR_line_MHz": 1.7}, "O2": {"Vzz_1e21_V_per_m2": 13.0, "asymmetry": 0.15, "Vzz_axis": "towards a neighbouring S", "isotope": "17O", "quadrupole_coupling_size_MHz": 8.06, "highest_NQR_line_MHz": 2.41}, "O3": {"Vzz_1e21_V_per_m2": 13.2, "asymmetry": 0.22, "Vzz_axis": "towards a neighbouring S", "isotope": "17O", "quadrupole_coupling_size_MHz": 8.15, "highest_NQR_line_MHz": 2.42}, "O4": {"Vzz_1e21_V_per_m2": -9.86, "asymmetry": 0.73, "Vzz_axis": "at 89° to its shortest bond (to C)", "isotope": "17O", "quadrupole_coupling_size_MHz": 6.11, "highest_NQR_line_MHz": 1.69}, "O5": {"Vzz_1e21_V_per_m2": 13.0, "asymmetry": 0.09, "Vzz_axis": "towards a neighbouring S", "isotope": "17O", "quadrupole_coupling_size_MHz": 8.04, "highest_NQR_line_MHz": 2.41}, "O6": {"Vzz_1e21_V_per_m2": -13.9, "asymmetry": 0.76, "Vzz_axis": "at 86° to the line to its nearest atom, an H", "isotope": "17O", "quadrupole_coupling_size_MHz": 8.59, "highest_NQR_line_MHz": 2.36}, "O7": {"Vzz_1e21_V_per_m2": 13.5, "asymmetry": 0.23, "Vzz_axis": "towards a neighbouring S", "isotope": "17O", "quadrupole_coupling_size_MHz": 8.36, "highest_NQR_line_MHz": 2.48}}}, "structure": {"cell": {"a": 6.905, "c": 11.47}, "sites": [["Eu", "4a", 0.1213, 0.3785, 0], ["H", "4a", 0.0458, 0.8724, 0.043], ["H", "4a", 0.1789, 0.6074, 0.2224], ["H", "4a", 0.3879, 0.5524, 0.1798], ["C", "4a", 0.1301, 0.8757, 0.9621], ["S", "4a", 0.2251, 0.386, 0.6885], ["O", "4a", 0.037, 0.8223, 0.668], ["O", "4a", 0.0962, 0.385, 0.7905], ["O", "4a", 0.1102, 0.4225, 0.5829], ["O", "4a", 0.1741, 0.7182, 0.9135], ["O", "4a", 0.1986, 0.6798, 0.4229], ["O", "4a", 0.257, 0.5833, 0.1533], ["O", "4a", 0.3748, 0.5403, 0.7019]], "relaxed_in": "r²SCAN+rVV10", "starting_structure": "a measured one from the Crystallography Open Database"}, "ground_state": {"method": "r²SCAN+rVV10", "program": "dft", "energy_above_hull_meV_per_atom": 43, "magnetic_order": "ferromagnetic"}, "notes_on_the_results": {"notes": ["In 10²¹ V/m², Vzz comes out as +9.83 (asymmetry 0.34) at Eu. That isn't given as a value, since the f shell isn't half full, and this calculation can't be relied on for which of its orbitals are filled.", "By Löwdin's projections, O3's p orbital along the axis of Vzz holds 1.44 electrons, and the two across it 1.77 each on average; O6's p orbital along the axis of Vzz holds 1.92 electrons, and the two across it 1.56 each on average; O7's p orbital along the axis of Vzz holds 1.44 electrons, and the two across it 1.78 each on average. These counts move charge from anions to cations, so they compare only between sites with like neighbours, and to about 0.03 electron. In our tests such counts followed large changes of a gradient, but not always those of about 10%.", "The remaining notes are on the crystal's structure and ground state.", "Its Eu has a moment of about 6 μB, which marks it as trivalent, or nearly so. The real trivalent ion has no moment in its ground state, since its orbital moment, which is left out here, cancels its spin. r²SCAN+rVV10 also puts its one empty majority-spin 4f level at or just above the Fermi level, which closes any real gap or makes it far too narrow."]}, "run_times": {"this_property": ["r²SCAN+rVV10 single point with electric field gradients (52 atoms, 96 k-points, spin-polarised): 2.3 min on 16 vCPUs (AMD EPYC).", "r²SCAN+rVV10 single point (52 atoms, 96 k-points, spin-polarised): 7.7 min on 16 vCPUs (Intel Xeon).", "Together these used 2.7 vCPU-hours."]}}